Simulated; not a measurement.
{"formula": "CoRhZnSn", "space_group": "F-43m", "property": "band gap", "method": {"name": "HSE06, without phonons or spin–orbit coupling", "program": "dft", "known_error": "In our tests HSE06 closed several narrow gaps, of up to 0.3 eV, and an optical one of 0.75 eV. A zero can also be false where the real crystal has a lower symmetry."}, "notes": ["The remaining notes are on the crystal's structure and ground state.", "r²SCAN puts the magnetic metals Cr, Fe and Co too low in energy beside many of their compounds, so one that has been made can seem unstable, most of all where that element is among its competing phases.", "r²SCAN can give a metal moments that are too large, or that the real one lacks, and can choose the wrong order."], "values": {"band_gap_eV": 0.0}, "structure": {"cell": {"a": 6.13}, "sites": [["Co", "4a", 0, 0, 0], ["Rh", "4b", 0.5, 0.5, 0.5], ["Zn", "4c", 0.25, 0.25, 0.25], ["Sn", "4d", 0.75, 0.75, 0.75]], "relaxed_in": "r²SCAN", "starting_structure": "a calculated one from the Open Quantum Materials Database"}, "ground_state": {"method": "r²SCAN", "program": "dft", "energy_above_hull_meV_per_atom": 93, "band_gap_eV": 0.0, "band_gap_with_spin_orbit_eV": 0.0, "magnetic_order": "antiferromagnetic"}, "run_times": {"this_property": ["HSE06 single point with band energies (8 atoms, 108 k-points, bands at 8 k-points, spin-polarised): 40 s on 16 vCPUs (AMD EPYC).", "HSE06 single point (8 atoms, 108 k-points, spin-polarised): 19 s on 16 vCPUs (AMD EPYC).", "Together these used 16 vCPU-minutes."]}}